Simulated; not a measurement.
{"formula": "BaYFe2O5", "space_group": "P4/mmm", "property": "surface energy and band edges", "of": {"face": "(1 0 3)", "terminations": ["0.5 O (out of YO), with O at 0.92 Å, Ba at 1.05 Å and Fe at 1.72 Å beneath it as cut", "O, with Fe at 0.80 Å, O at 1.05 Å, YO0.5 (out of YO) at 1.19 Å and O at 1.32 Å beneath it as cut"]}, "method": {"name": "r²SCAN+U (U = 2.5 eV on Fe) on a slab, with HSE06 for the band edges that are marked so", "program": "dft", "known_error": "Magnets with a gap are untested, and on ten faces of other crystals ionisation energies were on average 0.8 eV too low in r²SCAN and 0.4 eV off in HSE06, and up to 1.7 and 1.1 too low. No slab in those tests had a U."}, "notes": ["The slab was started in the crystal's magnetic order, and no other was tried at the face.", "The moments are sizes, for each element's outermost atoms, however deep those lie. Each is within a sphere whose radius is about 0.4 of its atom's shortest bond, so a change in that bond at the face changes the value by that alone.", "The cut isn't flat, but goes round some atoms.", "The cut breaks 21.9 Ba–O (2.78 to 3.05 Å), 7.3 Fe–O (1.99 to 2.03 Å) and 3.6 Y–O (2.42 Å) bonds per nm², for the two new faces together.", "The slab's two sides differ, so its energy and stress are their means, and any pair of numbers is in the order of the terminations.", "With a U, the d or f electrons at a face may have several states, and no other was sought.", "The slab is bare and stoichiometric. A learned potential (PET-OMat) chose its cut and starting positions, from which r²SCAN+U relaxed it, with its middle held. A reconstruction may have been missed.", "The remaining notes are on the crystal's structure and ground state.", "A measured crystal that otherwise matches it is reported with a distortion to a lower symmetry, which the calculated one lacks.", "In our tests on oxides, the gap in r²SCAN with a U missed measured ones by 0.5 eV on average, and was about as often too wide as too narrow.", "r²SCAN+U can choose the wrong magnetic order, or give one to a crystal that really has none."], "caution": "Some of these results are doubtful; see the notes after them.", "values": {"mean_surface_energy_J_per_m2": null, "ionisation_energy_eV": [3.37, 4.45], "electron_affinity_eV": [2.37, 3.45], "ionisation_energy_hse06_eV": [3.46, 4.56], "electron_affinity_hse06_eV": [1.84, 2.93], "mean_tensile_surface_stress_averaged_over_directions_N_per_m": 1.3, "outer_atoms_move_out_from_slab_middle_A": [{"O": -0.17}, {"O": -0.33}], "moment_within_spheres_of_topmost_atoms_μB": [{"Fe": {"least": 3.3, "greatest": 3.71}}, {"Fe": 3.38}], "their_moment_within_spheres_in_the_crystal_μB": [{"Fe": 3.67}, {"Fe": 3.67}]}, "structure": {"cell": {"a": 3.931, "c": 7.463}, "sites": [["Ba", "1a", 0, 0, 0], ["Y", "1b", 0, 0, 0.5], ["Fe", "2h", 0.5, 0.5, 0.2726], ["O", "1c", 0.5, 0.5, 0], ["O", "4i", 0, 0.5, 0.312]], "relaxed_in": "r²SCAN+U (U = 2.5 eV on Fe)", "starting_structure": "a calculated one from the Materials Project", "slab": {"atoms": 144, "thickness_A": 16.8, "surface_cell": {"a": 7.86, "b": 13.96, "gamma": 90.0}}}, "ground_state": {"method": "r²SCAN+U", "program": "dft", "energy_above_hull_meV_per_atom": 36, "magnetic_order": "antiferromagnetic"}, "notes_on_the_results": {"notes": ["Those differ slightly, which adds to the error of any difference between the runs, and can by itself fail a check.", "Relaxed in a learned potential, the crystal would itself distort in this face's cell. That may have lowered the surface energy by up to 0.11 J/m², so it isn't given as a value. The slab's free planes may have distorted too, so its other values are less sure.", "The surface energy isn't converged with thickness, or else the two slabs' spins or orbitals are in different states: a thinner slab gives 0.9 J/m².", "The surface stress isn't converged with thickness: a thinner slab gives 1.7 N/m.", "The remaining notes are on the crystal's structure and ground state.", "Another structure of this formula, one from the Materials Project in space group Pmma, lies 17 meV per atom below the crystal.", "The lowest calculated mixture of competing phases rests on the fitted energy of Fe, with which that metal's compounds are usually off by 0.1 eV for each of its atoms, and seldom by over 0.3. Alloys and other metal-rich compounds of Fe are left out in r²SCAN+U, and one of them might lower the mixture."]}, "run_times": {"this_property": ["The learned potential PET-OMat, first guess at the structure, which DFT may not use (18 atoms): 9 s on 4 vCPUs (AMD EPYC).", "The learned potential PET-OMat, screening and relaxations of candidate slabs, 6 runs: from 61 s (at most 96 atoms, 1 face) to 5.7 min (at most 96 atoms, 9 faces) on 16 vCPUs (AMD EPYC), summing to 14 min.", "r²SCAN+U relaxation in a fixed cell, 6 runs (spin-polarised, cell with vacuum): from 2.4 min (72 atoms, 9 k-points, 7 steps) to 14 min (144 atoms, 6 k-points, 8 steps) on 16 vCPUs (AMD EPYC), summing to 45 min.", "r²SCAN+U single point, 19 runs (spin-polarised): from 26 s (18 atoms, 192 k-points) to 41 min (108 atoms, 49 k-points, cell with vacuum) on 16 vCPUs, summing to 2.1 h.", "r²SCAN+U single point, 3 runs (18 atoms, spin-polarised): from 28 s (72 k-points) to 36 s (81 k-points) on 4 vCPUs (AMD EPYC), summing to 96 s.", "r²SCAN+U single point (144 atoms, 28 k-points, spin-polarised, cell with vacuum): 17 min on 32 vCPUs (AMD EPYC).", "r²SCAN+U single point with band energies, 3 runs (spin-polarised, cell with vacuum): from 5.7 min (108 atoms, 16 k-points, bands at 15 k-points) to 19 min (144 atoms, 12 k-points, bands at 14 k-points) on 16 vCPUs (AMD EPYC), summing to 35 min.", "r²SCAN+U single point with band energies (18 atoms, 32 k-points, bands at 1 k-point, spin-polarised): 19 s on 4 vCPUs (AMD EPYC).", "HSE06 single point with band energies (18 atoms, 32 k-points, bands at 4 k-points, spin-polarised): 42 s on 16 vCPUs (AMD EPYC).", "HSE06 single point, 3 runs (spin-polarised, cell with vacuum): from 12 min (90 atoms, 3 k-points) to 28 min (90 atoms, 6 k-points) on 16 vCPUs (AMD EPYC), summing to 63 min.", "r²SCAN+U single point (90 atoms, 9 k-points, spin-polarised, cell with vacuum): 20 min on 16 vCPUs (AMD EPYC).", "Together these used 90 vCPU-hours.", "These runs were for 5 cuts of its faces together."]}}